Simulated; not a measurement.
{"formula": "PaInGe2", "space_group": "P4/mmm", "property": "band gap", "method": {"name": "HSE06, without phonons or spin–orbit coupling", "program": "dft", "known_error": "In our tests HSE06 closed several narrow gaps, of up to 0.3 eV, and an optical one of 0.75 eV. A zero can also be false where the real crystal has a lower symmetry."}, "notes": ["The remaining notes are on the crystal's structure and ground state.", "Few compounds of Pa have been made, so a missing competing phase is likelier than usual.", "DFT can miss strong correlation in the 5f bands of protactinium, so the real states at the Fermi level may be quite different."], "values": {"band_gap_eV": 0.0, "band_gap_with_spin_orbit_eV": null}, "structure": {"cell": {"a": 4.584, "c": 3.996}, "sites": [["Pa", "1a", 0, 0, 0], ["In", "1c", 0.5, 0.5, 0], ["Ge", "2e", 0, 0.5, 0.5]], "relaxed_in": "r²SCAN", "starting_structure": "a calculated one from the Alexandria database"}, "ground_state": {"method": "r²SCAN", "program": "dft", "energy_above_hull_meV_per_atom": 0, "band_gap_eV": 0.0, "band_gap_with_spin_orbit_eV": 0.0, "magnetic_order": "none"}, "notes_on_the_results": {"notes": ["HSE06 with spin–orbit coupling wasn't run, since so plain a metal would have no gap with it either."]}, "run_times": {"this_property": ["HSE06 single point with band energies (4 atoms, 250 k-points, bands at 12 k-points): 3.5 min on 16 vCPUs (Intel Xeon)."]}}